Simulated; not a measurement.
{"formula": "Bi2AlTe2BrCl4", "space_group": "C2/c", "property": "refractive index and optical absorption", "method": {"name": "r²SCAN with spin–orbit coupling, by independent particles, with the shift that would give HSE06's gap without the coupling, and without excitons, local fields or phonons", "program": "dft", "known_error": "In our tests it missed 15 measured gaps of compounds of Tl, Pb or Bi by 0.4 eV on average, mostly too low, and eight refractive indices were 4% too high."}, "notes": ["Each transition is smeared by 0.1 eV, which limits how well an onset is placed.", "Local fields would lower the index and the absorption most for light polarised perpendicular to its layers. In our tests on four layered semiconductors, that index less the one within the layers was 0.2 to 0.6 too high, so a large birefringence may be half the real one, and a small one many times too small or of the wrong sign.", "The remaining notes are on the crystal's structure and ground state.", "The ground state's band edges weren't searched for again with spin–orbit coupling, so its gap with that may be too wide. The ground state's two gaps alone don't show whether spin–orbit coupling has inverted the bands.", "Without spin–orbit coupling, the gap in r²SCAN+rVV10 of a compound of Pb, Bi or Po can be far wider than the real one, as it is in PbTe and Bi₂Te₃.", "With spin–orbit coupling a gap in r²SCAN+rVV10 is usually too narrow, unless the bands are inverted, so it needn't be nearer the real one than the gap without."], "caution": "Some of these results are doubtful; see the notes after them.", "structure": {"cell": {"a": 21.138, "b": 8.539, "c": 13.392, "beta": 99.06}, "sites": [["Bi", "8f", 0.0614, 0.1273, 0.1128], ["Bi", "8f", 0.067, 0.378, 0.6124], ["Al", "8f", 0.2339, 0.3757, 0.1754], ["Te", "8f", 0.0736, 0.3729, 0.9585], ["Te", "8f", 0.0798, 0.1234, 0.4641], ["Br", "4e", 0, 0.3749, 0.25], ["Br", "4e", 0, 0.8754, 0.25], ["Cl", "8f", 0.1658, 0.13, 0.766], ["Cl", "8f", 0.1691, 0.3846, 0.2831], ["Cl", "8f", 0.2097, 0.1614, 0.0923], ["Cl", "8f", 0.2159, 0.4177, 0.5829]], "relaxed_in": "r²SCAN+rVV10", "starting_structure": "a measured one from the Crystallography Open Database"}, "values": {"refractive_index_at_long_wavelengths": 2.81, "electronic_permittivity": 7.87, "refractive_index_at_589_nm": 3.2, "refractive_index_at_589_nm_by_polarisation": {"at 27° from a": 2.83, "at 18° from c": 3.2, "along b": 3.59}, "birefringence_at_long_wavelengths": 0.608, "birefringence_at_589_nm": 0.766, "abbe_number": null, "onset_of_direct_absorption_at_1_per_μm_eV": 1.16, "onset_above_band_gap_eV": 0.42, "onset_of_direct_absorption_at_10_per_μm_eV": 1.7, "direct_absorption_at_589_nm_per_μm": 11, "efficiency_of_an_ideal_solar_cell_0.5_μm_thick_by_direct_absorption_percent": 17.5}, "ground_state": {"method": "r²SCAN+rVV10", "program": "dft", "energy_above_hull_meV_per_atom": 2, "magnetic_order": "none"}, "notes_on_the_results": {"notes": ["Every transition is moved up by 0.31 eV, which without the coupling would make the least direct gap 1.55 eV, as in HSE06. The coupling narrows r²SCAN's least direct gap by 0.81 eV, to 0.43 eV, which the shift makes 0.74 eV. It narrows r²SCAN's band gap by 0.81 eV, and the same change turns the 1.55 eV in HSE06 into 0.74 eV.", "Direct absorption that is under 1 per μm, but can still matter in a thick piece, begins at the least direct gap of 0.74 eV. The absorption at 589 nm is rough: near that height above the edge, a sum on this k-mesh without the coupling is up to 40% off the converged absorption. The absorption that is given below without the coupling is the converged one.", "Some polarisation reaches 1 per μm at 1.13 eV, and at 2.24 eV all of them do, a spread of 1.10 eV. The first polarisation lies along b and the last nearly perpendicular to the bc plane, 90° apart.", "Up to 8 eV, the mean ε₂, smoothed by 0.1 eV, has peaks of 1.9 at 1.3 eV, 3.0 at 1.7 eV, 8.5 at 3.4 eV and 8.6 at 4.6 eV.", "Light of 589 nm lies above the direct gap, so the index there is the real part of a complex one, which we haven't tested and which can change fast with the wavelength. The mean index rises by 0.0711 from 656 to 486 nm, for an Abbe number of 30.9, which doesn't count, since the crystal absorbs at or near those wavelengths.", "Sunlight (AM1.5G) offers 58.3 mA/cm² above the band gap of 0.74 eV, of which a film 500 nm thick on a mirror, with no reflection at its front, absorbs 42.0. With only the radiative loss of a perfect absorber with that gap, a film's efficiency would be 17.5%.", "Without the coupling, by the same functional and shift, absorption would reach 1 per μm at 1.95 eV, which is 0.40 eV above its band gap of 1.55 eV; the spread between polarisations would be 0.81 eV; at 589 nm the absorption would be 2.1 per μm and the index 3.02; a film's efficiency would be 16.8%."]}, "run_times": {"this_property": ["r²SCAN single point (40 atoms, 9 k-points): 24 s on 4 vCPUs (AMD EPYC).", "r²SCAN single point (40 atoms, 36 k-points): 19 s on 16 vCPUs (AMD EPYC).", "r²SCAN single point with band energies, 2 runs (40 atoms, 9 k-points): 14 s (bands at 10 k-points) and 40 s (bands at 42 k-points) on 16 vCPUs (AMD EPYC).", "HSE06 single point with band energies (40 atoms, 6 k-points, bands at 2 k-points): 43 s on 32 vCPUs (AMD EPYC).", "r²SCAN+SOC single point with band energies (40 atoms, 9 k-points, with a search for the band edges over many further k-points): 50 s on 16 vCPUs (AMD EPYC).", "r²SCAN+SOC ground state and band symmetries (40 atoms, 32 k-points): 20 min on 16 vCPUs (AMD EPYC).", "r²SCAN+SOC single point with independent-particle optics (40 atoms, 12 k-points, 96-point k-mesh for the optics, 816 bands): 17 min on 16 vCPUs (AMD EPYC).", "r²SCAN single point with independent-particle optics, 2 runs (40 atoms, 408 bands): 95 s (12 k-points, 96-point k-mesh for the optics) and 2.4 min (24 k-points, 12-point k-mesh for the optics, k·p interpolation between the k-points) on 16 vCPUs (AMD EPYC).", "Together these used 12 vCPU-hours."]}}